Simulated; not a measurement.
{"formula": "YZn3Si", "space_group": "I4mm", "property": "relaxed structure and formation energy", "method": {"name": "r²SCAN", "program": "dft", "known_error": "On alloys and other crystals with few anions or none in our tests, it missed measured formation enthalpies by 0.05 eV per atom and volumes by 1.5% on average. Its competing phases and elements may have used one too. Put on one zero, their energies agreed within 0.13 meV per atom in nine of ten, but about one magnetic run in fifty ended in another state."}, "notes": ["A learned potential took the relaxation's first steps, and DFT finished it. No distortion of lower symmetry was looked for, except any that an order of spins or orbitals brings, so the crystal may be unstable against one.", "The hull is built from a list of measured and predicted phases of these elements, in the same method. Most of those were relaxed by a learned potential and then loosely by DFT, which in a few left the potential's cell as it was.", "In our tests the cohesive energies of 22 transition metals missed by 0.4 eV per atom on average, and a compound carries its elements' errors in proportion.", "The states at the Fermi level are averaged over about 0.1 eV.", "A label such as Zn1 counts that element's sites, in the structure's order.", "The formation energy is relative to hcp Y (ferromagnetic in r²SCAN, unlike the real metal; the moments lower it by about 40 meV per atom), hcp Zn and diamond Si.", "Our list of phases has no other structure of this formula, so none was compared."], "values": {"formation_energy_eV_per_atom": -0.474, "energy_above_hull_meV_per_atom": 0, "cohesive_energy_eV_per_atom": 3.11, "band_gap_eV": 0.0, "states_at_fermi_level_per_eV_per_atom": 0.18, "unenhanced_sommerfeld_coefficient_mJ_per_K2_per_mol_of_atoms": 0.42, "density_g_per_cm3": 6.06, "volume_Å3_per_atom": 17.17, "magnetic_order": "none", "dimensions_of_bonding": 3, "is_polar": true, "nearest_neighbours_Å": {"Zn–Si": 2.36, "Zn–Zn": 2.49, "Y–Si": 3.04}, "neighbours": {"Y": "4 Si at 3.04 Å and 12 Zn (4 at 3.11, 4 at 3.28 and 4 at 3.40 Å)", "Zn1": "1 Si at 2.36 Å, 4 Zn at 2.49 Å and 4 Y at 3.11 Å", "Zn2": "6 Zn (2 at 2.49 and 4 at 2.84 Å), 2 Si at 2.51 Å and 4 Y (2 at 3.28 and 2 at 3.40 Å) [distorted cuboctahedron]", "Si": "5 Zn (1 at 2.36 and 4 at 2.51 Å) and 4 Y at 3.04 Å"}, "lowest_mixture_of_other_formulas": [{"formula": "Y2Zn17", "space_group": "R-3m", "share_of_atoms": 0.566, "formation_energy_eV_per_atom": -0.283, "structure_is_from": "the Materials Project"}, {"formula": "Y3Zn2Si4", "space_group": "C2/m", "share_of_atoms": 0.421, "formation_energy_eV_per_atom": -0.728, "structure_is_from": "Alexandria"}, {"formula": "Si", "share_of_atoms": 0.013}], "energy_above_that_mixture_meV_per_atom": -7}, "structure": {"cell": {"a": 4.011, "c": 10.675}, "sites": [["Y", "2a", 0, 0, 0], ["Zn", "2a", 0, 0, 0.3805], ["Zn", "4b", 0, 0.5, 0.2429], ["Si", "2a", 0, 0, 0.6014]], "relaxed_in": "r²SCAN", "before_relaxation": {"source": "a guess, made by putting other elements into another crystal's structure, and relaxing or resizing it with learned potentials", "space_group": "I4mm", "cell": {"a": 4.016, "c": 10.616}, "sites": [["Y", "2a", 0, 0, 0], ["Zn", "2a", 0, 0, 0.3794], ["Zn", "4b", 0, 0.5, 0.2441], ["Si", "2a", 0, 0, 0.6016]]}}, "notes_on_the_results": {"notes": ["The relaxed crystal is itself among the listed phases, one built by analogy with a form of LaZn₃Si.", "No lower state came from starting with parallel spins."]}, "run_times": {"relaxation_and_ground_state": ["The learned potential PET-MAD, first guess at the structure, which DFT may not use (5 atoms): 10 s on 4 vCPUs (Intel Xeon).", "r²SCAN single point, 5 runs (5 atoms): from 6 s (400 k-points, light settings) to 15 s (400 k-points, spin-polarised, light settings) on 4 vCPUs (AMD EPYC), summing to 57 s.", "r²SCAN relaxation, 2 runs (5 atoms): 12 s (512 k-points, 6 steps) and 25 s (972 k-points, 4 steps) on 4 vCPUs (AMD EPYC).", "r²SCAN single point with band energies (5 atoms, 512 k-points, bands at 210 k-points): 25 s on 4 vCPUs (AMD EPYC).", "Together these used 8.6 vCPU-minutes."]}}